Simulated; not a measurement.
{"formula": "CrFePt2", "space_group": "I-4m2", "property": "relaxed structure and formation energy", "method": {"name": "r²SCAN", "program": "our DFT code", "known_error": "On magnetic metals in our tests, it missed measured formation enthalpies by 0.08 eV per atom and volumes by 2% on average. Its competing phases and elements may have used any of our builds. Put on one zero, their energies agreed within 0.13 meV per atom in nine of ten, but about one magnetic run in fifty ended in another state."}, "notes": ["A learned potential took the relaxation's first steps, and DFT finished it. No distortion of lower symmetry was looked for, except any that an order of spins or orbitals brings, so the crystal may be unstable against one.", "The values with spin–orbit coupling rest on a further run, with no atom moved and the spins started along c. All the others leave it out. In our tests on six compounds, our DFT code and VASP differed by 0.01 eV per atom on average in the coupling's effect on the formation energy.", "The hull is built from a list of measured and predicted phases of these elements, in the same method. Most of those were relaxed by a learned potential and then loosely by DFT, which in a few left the potential's cell as it was.", "In our tests the cohesive energies of 22 transition metals missed by 0.4 eV per atom on average, and a compound carries its elements' errors in proportion.", "The states at the Fermi level are averaged over about 0.1 eV.", "A label such as Pt1 counts that element's sites, in the structure's order.", "The formation energy is relative to antiferromagnetic bcc Cr, ferromagnetic bcc Fe and fcc Pt.", "Our list of phases has no other structure of this formula, so none was compared.", "r²SCAN puts the magnetic metals Cr, Fe and Co too low in energy beside many of their compounds, so one that has been made can seem unstable, most of all where that element is among its competing phases. In our tests, the formation energies of CoSb, Co₂P, Zr₂Co, HfCo₂, FeGe, FeSi and Cr₃Si lay about 0.1 to 0.2 eV per atom above measured ones, but those of Pt's alloys with Cr or Fe (CrPt₃, FePt, FePt₃ and Fe₃Pt) lay about as far below.", "r²SCAN can give a metal moments that are too large, or that the real one lacks, and can choose the wrong order."], "structure": {"cell": {"a": 3.799, "c": 7.894}, "sites": [["Cr", "2a", 0, 0, 0], ["Fe", "2c", 0, 0.5, 0.25], ["Pt", "2b", 0, 0, 0.5], ["Pt", "2d", 0, 0.5, 0.75]], "relaxed_in": "r²SCAN", "before_relaxation": {"source": "a calculated one from the Alexandria database", "space_group": "I-4m2", "cell": {"a": 3.81, "c": 7.827}, "sites": [["Cr", "2a", 0, 0, 0], ["Fe", "2c", 0, 0.5, 0.25], ["Pt", "2b", 0, 0, 0.5], ["Pt", "2d", 0, 0.5, 0.75]]}}, "values": {"formation_energy_eV_per_atom": -0.327, "energy_above_hull_meV_per_atom": 82, "cohesive_energy_eV_per_atom": 5.21, "band_gap_eV": 0.0, "states_at_fermi_level_per_eV_per_atom": 0.66, "unenhanced_sommerfeld_coefficient_mJ_per_K2_per_mol_of_atoms": 1.55, "density_g_per_cm3": 14.51, "volume_Å3_per_atom": 14.24, "magnetic_order": "ferrimagnetic", "kind_of_order_is_decided_in_this_method": true, "net_moment_μB_per_formula_unit": 0.21, "formation_energy_with_spin_orbit_eV_per_atom": -0.315, "band_gap_with_spin_orbit_eV": 0.0, "states_at_fermi_level_with_spin_orbit_per_eV_per_atom": 0.67, "dimensions_of_bonding": 3, "is_polar": false, "nearest_neighbours_Å": {"Cr–Pt": 2.69, "Fe–Pt": 2.69}, "neighbours": {"Cr": "8 Pt (4 at 2.69 and 4 at 2.74 Å) and 4 Fe at 2.74 Å [cuboctahedron]", "Fe": "8 Pt (4 at 2.69 and 4 at 2.74 Å) and 4 Cr at 2.74 Å [cuboctahedron]", "Pt1": "4 Cr at 2.69 Å, 4 Fe at 2.74 Å and 4 Pt at 2.74 Å [cuboctahedron]", "Pt2": "4 Fe at 2.69 Å, 4 Cr at 2.74 Å and 4 Pt at 2.74 Å [cuboctahedron]"}, "shortest_distances_of_other_pairs_Å": {"Cr–Cr": 3.8, "Fe–Fe": 3.8}, "lowest_mixture_of_other_formulas": [{"formula": "CrPt", "space_group": "P4/mmm", "share_of_atoms": 0.5, "formation_energy_eV_per_atom": -0.477, "structure_is_from": "the Materials Project"}, {"formula": "FePt", "space_group": "P4/mmm", "share_of_atoms": 0.5, "formation_energy_eV_per_atom": -0.341, "structure_is_from": "the Materials Project"}], "energy_above_that_mixture_meV_per_atom": 82}, "run_times": {"relaxation_and_ground_state": ["The learned potential PET-OMat, first guess at the structure, which DFT may not use (4 atoms): 7 s on 4 vCPUs (AMD EPYC).", "Our DFT code, r²SCAN single point, 5 runs (spin-polarised): from 8 s (4 atoms, 200 k-points) to 21 s (8 atoms, 432 k-points, light settings) on 4 vCPUs (AMD EPYC), summing to 66 s.", "Our DFT code, r²SCAN single point, 6 runs (spin-polarised, light settings): from 11 s (8 atoms, 512 k-points) to 25 s (16 atoms, 216 k-points) on 16 vCPUs (AMD EPYC), summing to 1.8 min.", "Our DFT code, r²SCAN relaxation, 3 runs (4 atoms, spin-polarised): from 19 s (600 k-points, 5 steps) to 36 s (800 k-points, 8 steps) on 4 vCPUs (AMD EPYC), summing to 75 s.", "Our DFT code, r²SCAN relaxation, 3 runs (spin-polarised): from 17 s (4 atoms, 3,888 k-points, 5 steps) to 27 s (4 atoms, 3,888 k-points, 6 steps) on 16 vCPUs (AMD EPYC), summing to 66 s.", "Our DFT code, r²SCAN single point with band energies (4 atoms, 3,888 k-points, bands at 301 k-points, spin-polarised): 20 s on 16 vCPUs (AMD EPYC).", "Our DFT code, r²SCAN single point with density of states (4 atoms, 15×15×15 k-mesh, spin-polarised): 14 s on 16 vCPUs (AMD EPYC).", "Our DFT code, r²SCAN+SOC single point with density of states (4 atoms, 15×15×15 k-mesh): 39 s on 16 vCPUs (AMD EPYC).", "Together these used 75 vCPU-minutes."]}}